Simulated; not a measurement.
{"formula": "NiCuSn", "space_group": "P4_2/mmc", "property": "Mössbauer parameters", "of": {"nucleus": "119Sn"}, "method": {"name": "r²SCAN", "program": "dft", "known_error": "In our tests its isomer shifts missed 27 measured ones by 0.12 mm/s on average, and its splittings were typically a quarter off, and too large for tin(II)."}, "notes": ["The parameters are for atoms at rest. Velocities are for the γ ray of 23.87 keV. The splitting has the sign of eQVzz, for the excited level's tabulated quadrupole moment Q of −132 mb (Stone, IAEA, INDC(NDS)-0833, 2021).", "The isomer shift is against CaSnO₃ or SnO₂, from the density at the nucleus by a straight line that is fitted to the measured shifts of 27 sites. How well it ranks similar crystals hasn't been tested.", "Spin–orbit coupling is left out, which can move the gradients at and beside Sn. In our tests it moved some heavy elements' by next to nothing, and Bi's in Bi₂Se₃ by over half."], "structure": {"cell": {"a": 4.246, "c": 5.374}, "sites": [["Ni", "2e", 0, 0, 0.25], ["Cu", "2c", 0, 0.5, 0], ["Sn", "2d", 0, 0.5, 0.5]], "relaxed_in": "r²SCAN", "starting_structure": "a calculated one from the Alexandria database"}, "values": {"sites": {"Sn": {"isomer_shift_mm_per_s": 1.76, "quadrupole_splitting_mm_per_s": -2.85, "Vzz_1e21_V_per_m2": 33.9, "asymmetry": 0.31, "Vzz_axis": "at right angles to c"}}}, "ground_state": {"method": "r²SCAN", "program": "dft", "energy_above_hull_meV_per_atom": 92, "magnetic_order": "none"}, "notes_on_the_results": {"notes": ["By Löwdin's projections, Sn's valence shell holds 1.54 s and 3.04 p electrons, of which the p orbital along the axis of Vzz holds 0.81 electrons, and the two across it 1.11 each on average. These counts move charge from anions to cations, so they compare only between sites with like neighbours, and to about 0.03 electron. In our tests such counts followed large changes of a gradient, but not always those of about 10%. In a few test crystals an s electron was worth about +3.6 mm/s of shift, and a p electron −0.4."]}, "run_times": {"this_property": ["r²SCAN single point with electric field gradients (6 atoms, 3,920 k-points): 15 s on 16 vCPUs (Intel Xeon).", "r²SCAN single point with electric field gradients (6 atoms, 1,936 k-points): 14 s on 4 vCPUs (AMD EPYC).", "r²SCAN single point (6 atoms, 864 k-points): 11 s on 4 vCPUs (AMD EPYC).", "Together these used 5.7 vCPU-minutes."]}}